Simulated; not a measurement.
{"formula": "Cs2MgPo2", "space_group": "Ibam", "property": "Bader charges", "method": {"name": "r²SCAN+rVV10, with Bader's analysis of the density", "program": "our DFT code", "known_error": "In our tests on over 100 crystals, our DFT code's and VASP's mean charges of an element differed by 0.01 e in the median, and by about 0.3 e at most, in perchlorates, where our DFT code's match a calculation with all the electrons."}, "notes": ["A Bader charge is not an oxidation state: in a salt it's usually smaller, and in an alloy it also counts how the atoms share the space.", "Our own script averages the atoms' charges, and gives any maximum of the density on a bond between two like atoms of a non-metal or metalloid to those atoms.", "The values leave out spin–orbit coupling.", "The remaining notes are on the crystal's structure and ground state.", "Nearly all the compounds of Po from which the hull is built are copies of like elements' compounds, so a missing competing phase is likelier than usual.", "Without spin–orbit coupling, the gap in r²SCAN+rVV10 of a compound of Pb, Bi or Po can be far wider than the real one, as it is in PbTe and Bi₂Te₃.", "With spin–orbit coupling a gap in r²SCAN+rVV10 is usually too narrow, so it needn't be nearer the real one than the gap without."], "values": {"mean_charges_e": {"Cs": 0.75, "Mg": 1.55, "Po": -1.52}, "mean_basin_volumes_Å3": {"Cs": 43.8, "Mg": 8.0, "Po": 67.4}}, "structure": {"cell": {"a": 8.124, "b": 15.602, "c": 7.422}, "sites": [["Cs", "8j", 0.1697, 0.3551, 0], ["Mg", "4a", 0, 0, 0.25], ["Po", "8j", 0.1889, 0.1039, 0]], "relaxed_in": "r²SCAN+rVV10", "starting_structure": "a guess, made by putting other elements into another crystal's structure, with its cell estimated from like compounds, by learned potentials and a fit to DFT's volumes"}, "ground_state": {"method": "r²SCAN+rVV10", "program": "our DFT code", "energy_above_hull_meV_per_atom": 0, "magnetic_order": "none"}, "notes_on_the_results": {"notes": ["The basins leave out 2% of the cell, where the density is under 0.001 electrons per bohr³."]}, "run_times": {"this_property": ["Our DFT code, r²SCAN+rVV10 single point with Bader charges (10 atoms, 75 k-points): 55 s on 4 vCPUs (Intel Xeon)."]}}